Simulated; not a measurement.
{"formula": "RbGeNbS5", "space_group": "P-1", "property": "effective masses", "method": {"name": "r²SCAN+rVV10 without spin–orbit coupling or phonons, as the bare bands' conductivity masses, averaged over each edge's carriers at 300 K", "program": "The DFT code and BoltzTraP2 26.3.1", "known_error": "In our tests against HSE06 with spin–orbit coupling, r²SCAN's mean masses were 8% off for the electrons of 12 semiconductors and 13% off for the holes of nine, which were mostly too light."}, "notes": ["A carrier's mass is the harmonic mean over directions.", "The distance to the next band is the least at one k-point, among the states within 0.1 eV of the edge.", "Values are capped at 50 mₑ. A heavier mass is only rough, and the interpolation's noise can make it far too light.", "The remaining notes are on the crystal's structure and ground state.", "The gap in r²SCAN+rVV10 is typically 20 to 30% too narrow, by our tests."], "values": {"electron_mass_mₑ": 0.54, "electron_masses_by_direction_mₑ": {"at 4° from a": 0.21, "at 17° from the normal to the ac plane": 1.4, "normal to the ab plane": "over 50"}, "electron_density_of_states_mass_mₑ": 1.5, "effective_density_of_conduction_states_at_300_K_per_cm3": 4.4e+19, "conduction_bottom_at": "Γ", "distance_to_the_next_conduction_band_eV": 0.74, "hole_mass_mₑ": 2.1, "hole_masses_by_direction_mₑ": {"at 15° from a": 1.4, "at 25° from [1−10]": 2.1, "at 12° from the normal to the ab plane": 4.4}, "hole_density_of_states_mass_mₑ": 6.1, "effective_density_of_valence_states_at_300_K_per_cm3": 3.8e+20, "valence_top_at": "Γ", "distance_to_the_next_valence_band_eV": 0.01}, "structure": {"cell": {"a": 7.049, "b": 7.001, "c": 8.95, "alpha": 70.77, "beta": 78.67, "gamma": 74.73}, "sites": [["Rb", "2i", 0.0814, 0.373, 0.3162], ["Ge", "2i", 0.4806, 0.7074, 0.3781], ["Nb", "2i", 0.2628, 0.9597, 0.994], ["S", "2i", 0.0648, 0.7626, 0.969], ["S", "2i", 0.1952, 0.8813, 0.2943], ["S", "2i", 0.2718, 0.1349, 0.7001], ["S", "2i", 0.4292, 0.2511, 1.002], ["S", "2i", 0.4362, 0.6152, 0.6471]], "relaxed_in": "r²SCAN+rVV10", "starting_structure": "a calculated one from the Open Quantum Materials Database"}, "ground_state": {"method": "r²SCAN+rVV10", "program": "dft", "energy_above_hull_meV_per_atom": 17, "magnetic_order": "none"}, "notes_on_the_results": {"notes": ["Electrons, whose edge lies at Γ: 0.21 mₑ at 4° from a, 1.36 at 17° from the normal to the ac plane and 51 normal to the ab plane, with a harmonic mean of 0.54. Their density-of-states mass, with all bands and valleys, is 1.46 mₑ. At the edge's own wavevector, the next band lies 0.83 eV higher. Among the states within 0.1 eV of the edge, that vertical distance falls to about 0.74 eV."]}, "run_times": {"this_property": ["r²SCAN+rVV10 single point with band energies, 5 runs (16 atoms, 24 k-points): from 13 s (bands at 74 k-points) to 30 s (bands at 320 k-points) on 16 vCPUs, summing to 1.8 min.", "r²SCAN+rVV10 single point with band energies (16 atoms, 24 k-points, bands at 1 k-point): 14 s on 4 vCPUs (Intel Xeon).", "BoltzTraP2, band interpolation and Boltzmann transport (16 atoms, 6 bands, 602 irreducible k-points): 6 s on 4 vCPUs (Intel Xeon).", "Together these used 31 vCPU-minutes."]}}